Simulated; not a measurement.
{"formula": "Sr3La2N4", "space_group": "C2/m", "property": "surface energy and work function", "of": {"face": "(3 1 -2)", "termination": "La, with Sr3N4 at 0.24 Å beneath it as cut"}, "method": {"name": "r²SCAN on a slab", "program": "dft", "known_error": "In our r²SCAN tests, work functions were 0.2 eV too low on average and up to 0.7 (37 faces of 16 crystals), and five elements' mean surface energies within 21% of measurement; compounds' are untested."}, "notes": ["The surface stress is rough: in our test on one face of a metal, it went from 0.8 to 1.9 N/m with the mesh and the thickness.", "The cut breaks 8.3 Sr–N (2.61 to 2.90 Å) and 2.8 La–N (2.38 Å) bonds per nm², for the two new faces together.", "The slab is bare and stoichiometric. A learned potential (PET-OMat) chose its cut and starting positions, from which r²SCAN relaxed it. A reconstruction may have been missed, and no other thickness was tried."], "caution": "Some of these results are doubtful; see the notes after them.", "values": {"surface_energy_J_per_m2": 0.55, "work_function_eV": null, "tensile_surface_stress_averaged_over_directions_N_per_m": 1.8, "outer_atoms_move_out_from_slab_middle_A": {"La": 0.37}}, "structure": {"cell": {"a": 12.61, "b": 3.774, "c": 9.511, "beta": 120.64}, "sites": [["Sr", "2a", 0, 0, 0], ["Sr", "4i", 0.2085, 0, 0.8254], ["La", "4i", 0.3915, 0, 0.6307], ["N", "4i", 0.2004, 0, 0.3199], ["N", "4i", 0.4104, 0, 0.1236]], "relaxed_in": "r²SCAN", "starting_structure": "a calculated one from the Alexandria database", "slab": {"atoms": 36, "thickness_A": 10.8, "surface_cell": {"a": 8.47, "b": 8.52, "gamma": 88.8}}}, "ground_state": {"method": "r²SCAN", "program": "dft", "energy_above_hull_meV_per_atom": 60, "magnetic_order": "none"}, "notes_on_the_results": {"notes": ["The crystal has next to no gap, but the slab has one of 0.31 eV, and its Fermi level is taken at the middle of that. So its levels are unreliable, and aren't given as values.", "The remaining notes are on the crystal's structure and ground state.", "The ground state's bands, in r²SCAN, touch or overlap only slightly, and that functional can close a real gap."]}, "run_times": {"this_property": ["The learned potential PET-OMat, first guess at the structure, which DFT may not use (9 atoms): 11 s on 4 vCPUs (Intel Xeon).", "The learned potential PET-OMat, screening and relaxations of candidate slabs, 3 runs (at most 112 atoms): from 70 s (1 face) to 6.3 min (17 faces) on 16 vCPUs (AMD EPYC), summing to 8.7 min.", "r²SCAN relaxation in a fixed cell, 3 runs (cell with vacuum): from 29 s (18 atoms, 60 k-points, 4 steps) to 2.4 min (36 atoms, 20 k-points, 8 steps) on 16 vCPUs (AMD EPYC), summing to 4.0 min.", "r²SCAN single point, 6 runs: from 28 s (18 atoms, 135 k-points, cell with vacuum) to 2.1 min (36 atoms, 49 k-points, cell with vacuum) on 16 vCPUs, summing to 6.0 min.", "r²SCAN single point with band energies (36 atoms, 49 k-points, bands at 20 k-points, cell with vacuum): 78 s on 16 vCPUs (AMD EPYC).", "Together these used 5.3 vCPU-hours.", "These runs were for 3 cuts of its faces together."]}}